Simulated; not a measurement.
{"formula": "BN", "space_group": "P6_3mc", "property": "Seebeck coefficient against doping and temperature", "of": {"carriers": "electrons"}, "method": {"name": "Boltzmann equation at a constant relaxation time, on r²SCAN's bands with spin–orbit coupling", "program": "The DFT code and BoltzTraP2 26.3.1"}, "notes": ["BoltzTraP2 interpolated the bands from 191 k-points that symmetry leaves distinct, and misses further points near the edges by about 1 meV.", "Each mass is that of one parabolic band with as many electrons and the same conductivity or Seebeck coefficient.", "The values without an axis are for grains of all orientations side by side.", "While one sign of carrier conducts, the coefficient depends on how the relaxation time changes with energy, and not on its length. The second set of values has scattering in proportion to the density of states, which in doped crystals missed measurements by more, nearly always falling short, and sometimes had the wrong sign.", "The highest power factor is sought among the dopings of 10¹⁷ to 10²¹ per cm³ that give the coefficient the carriers' own sign, and leave the Fermi level within 0.5 eV of the gap.", "Doping only moves the Fermi level in the static crystal's bands, which is crude at 10²¹ per cm³. Phonon drag and polarons are left out, and whether the crystal can be so doped or so heated isn't calculated.", "The remaining notes are on the crystal's structure and ground state.", "The gap in r²SCAN is typically 20 to 30% too narrow, by our tests."], "caution": "Some of these results are doubtful; see the notes after them.", "values": {"net_doping_per_cm3": [1e+18, 1e+19, 1e+20, 1e+21], "seebeck_coefficient_microvolt_per_K": {"300 K": [-441, -248, -88, null], "600 K": [-531, -334, -152, null], "900 K": [-584, -386, -197, null]}, "seebeck_coefficient_with_scattering_by_density_of_states_microvolt_per_K": {"300 K": [-393, -204, -62, null], "600 K": [-485, -289, -116, null], "900 K": [-537, -340, -156, null]}, "seebeck_coefficient_by_axis_microvolt_per_K": {"a": {"300 K": [-441, -248, -88, null], "600 K": [-531, -334, -152, null], "900 K": [-584, -386, -197, null]}, "c": {"300 K": [-441, -248, -88, null], "600 K": [-531, -334, -152, null], "900 K": [-584, -386, -197, null]}}, "conductivity_over_relaxation_time_1e18_per_ohm_m_s": {"300 K": [0.069, 0.69, 6.8, null], "600 K": [0.068, 0.68, 6.8, null], "900 K": [0.067, 0.67, 6.7, null]}, "conductivity_over_relaxation_time_by_axis_1e18_per_ohm_m_s": {"a": {"300 K": [0.056, 0.56, 5.6, null], "600 K": [0.056, 0.56, 5.5, null], "900 K": [0.055, 0.55, 5.5, null]}, "c": {"300 K": [0.094, 0.94, 9.3, null], "600 K": [0.093, 0.93, 9.3, null], "900 K": [0.092, 0.92, 9.2, null]}}, "fermi_level_above_the_conduction_band_bottom_eV": {"300 K": [-0.07, 0.0, 0.11, null], "600 K": [-0.19, -0.07, 0.09, null], "900 K": [-0.33, -0.15, 0.06, null]}, "conductivity_mass_in_electron_masses": {"300 K": [0.41, 0.41, 0.41, null], "600 K": [0.41, 0.41, 0.42, null], "900 K": [0.42, 0.42, 0.42, null]}, "seebeck_mass_in_electron_masses": {"300 K": [0.67, 0.67, 0.67, null], "600 K": [0.67, 0.67, 0.67, null], "900 K": [0.67, 0.67, 0.67, null]}, "highest_power_factor_over_relaxation_time_1e10_W_per_m_K2_s": {"300 K": 5.6, "600 K": 16, "900 K": 29}, "doping_at_that_power_factor_per_cm3": {"300 K": 5e+19, "600 K": 1e+20, "900 K": 3e+20}, "seebeck_coefficient_at_that_power_factor_microvolt_per_K": {"300 K": -131, "600 K": -131, "900 K": -131}, "gap_of_these_bands_eV": 5.75}, "structure": {"cell": {"a": 2.544, "c": 4.208}, "sites": [["B", "2b", "1/3", "2/3", 0], ["N", "2b", "1/3", "2/3", 0.3746]], "relaxed_in": "r²SCAN", "starting_structure": "a calculated one from the Materials Project"}, "ground_state": {"method": "r²SCAN", "program": "dft", "energy_above_hull_meV_per_atom": 78, "magnetic_order": "none"}, "notes_on_the_results": {"notes": ["The bands have a gap of 5.75 eV, against a gap of 5.75 eV without spin–orbit coupling.", "Within 0.3 eV of their bottom, the conduction bands have minima at K (2 valleys). Valleys with a barrier of under 15 meV between them count as one.", "A null Seebeck coefficient at one doping is where the Fermi level would lie over 0.5 eV beyond the gap, which wasn't calculated.", "The remaining notes are on the crystal's structure and ground state.", "The crystal lies 78 meV per atom above another structure of this formula, a measured one (COD 9008997) in space group P6_3/mmc, whose strongest bonds, judged by their lengths, form layers."], "on_the_method": {"known_error": "In our only tests with gaps over 1 eV in r²SCAN, on three oxides and TiCoSb, whose gaps reach 2.2 eV, it fell short of all 14 measured coefficients, typically by a third."}}, "run_times": {"this_property": ["r²SCAN+SOC single point with band energies, 3 runs (4 atoms, 486 k-points): from 5 s (bands at 23 k-points) to 8 s (bands at 135 k-points) on 4 vCPUs (AMD EPYC), summing to 20 s.", "BoltzTraP2, band interpolation and Boltzmann transport (4 atoms, 8 bands, 191 irreducible k-points): 18 s on 4 vCPUs (Intel Xeon).", "BoltzTraP2, band interpolation and search for valleys (4 atoms, 8 bands, 191 irreducible k-points): 11 s on 4 vCPUs (Intel Xeon).", "Together these used 3.3 vCPU-minutes."]}}